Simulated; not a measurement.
{"formula": "HgCdO2", "space_group": "C2/m", "property": "band gap", "method": {"name": "HSE06, without phonons or spin–orbit coupling, but for the values that name the coupling", "program": "dft", "known_error": "In our tests on 31 oxides and halides of Zn, Cd, Ga, In, Ge, Sn or Sb, HSE06's gap was nearly always narrower than the measured one, by 0.55 eV on average."}, "notes": ["The change that spin–orbit coupling makes to the gap is from HSE06 made self-consistent with it.", "Coordinates of k are in the reciprocal axes of the conventional cell."], "values": {"band_gap_eV": 1.93, "gap_type": "indirect, but nearly direct", "valence_top_at": "zone-boundary point k = (1, 0, 0)", "conduction_bottom_at": "Γ", "least_direct_gap_eV": 1.95, "least_direct_gap_at": "Γ", "band_gap_with_spin_orbit_eV": 1.97, "least_direct_gap_with_spin_orbit_eV": 2.0}, "structure": {"cell": {"a": 6.043, "b": 3.476, "c": 6.297, "beta": 101.27}, "sites": [["Hg", "2a", 0, 0, 0], ["Cd", "2d", 0, 0.5, 0.5], ["O", "4i", 0.129, 0, 0.3139]], "relaxed_in": "r²SCAN", "starting_structure": "a calculated one from the Materials Project"}, "ground_state": {"method": "r²SCAN", "program": "dft", "energy_above_hull_meV_per_atom": 0, "band_gap_eV": 0.95, "band_gap_with_spin_orbit_eV": 0.99, "magnetic_order": "none"}, "run_times": {"this_property": ["HSE06 single point with band energies (4 atoms, 240 k-points, bands at 1 k-point): 42 s on 16 vCPUs (Intel Xeon).", "HSE06 single point (4 atoms, 64 k-points): 6 s on 16 vCPUs (AMD EPYC).", "HSE06+SOC single point (4 atoms, 64 k-points): 17 s on 16 vCPUs (AMD EPYC).", "Together these used 17 vCPU-minutes."]}}